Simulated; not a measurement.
{"formula": "Mg4Rh5In", "space_group": "P4/mmm", "property": "relaxed structure and formation energy", "method": {"name": "r²SCAN", "program": "dft", "known_error": "On alloys and other crystals with few anions or none in our tests, it missed measured formation enthalpies by 0.05 eV per atom and volumes by 1.5% on average. Its competing phases and elements may have used any of our builds. Put on one zero, their energies agreed within 0.13 meV per atom in nine of ten, but about one magnetic run in fifty ended in another state."}, "notes": ["A learned potential took the relaxation's first steps, and DFT finished it. No distortion of lower symmetry was looked for, except any that an order of spins or orbitals brings, so the crystal may be unstable against one.", "The hull is built from a list of measured and predicted phases of these elements, in the same method. Most of those were relaxed by a learned potential and then loosely by DFT, which in a few left the potential's cell as it was.", "In our tests the cohesive energies of 22 transition metals missed by 0.4 eV per atom on average, and a compound carries its elements' errors in proportion.", "The states at the Fermi level are averaged over about 0.1 eV.", "A label such as Mg1 counts that element's sites, in the structure's order.", "The formation energy is relative to hcp Mg, fcc Rh and tetragonal In.", "Our list of phases has no other structure of this formula, so none was compared."], "values": {"formation_energy_eV_per_atom": -0.501, "energy_above_hull_meV_per_atom": 19, "cohesive_energy_eV_per_atom": 4.15, "band_gap_eV": 0.0, "states_at_fermi_level_per_eV_per_atom": 0.41, "unenhanced_sommerfeld_coefficient_mJ_per_K2_per_mol_of_atoms": 0.98, "density_g_per_cm3": 7.98, "volume_Å3_per_atom": 15.11, "magnetic_order": "none", "dimensions_of_bonding": 3, "is_polar": false, "nearest_neighbours_Å": {"Mg–Rh": 2.68, "Rh–In": 2.73}, "neighbours": {"Mg1": "8 Rh at 2.68 Å and 6 Mg (1 at 3.05, 1 at 3.06 and 4 at 3.12 Å)", "Mg2": "8 Rh (4 at 2.68 and 4 at 2.71 Å), 5 Mg (1 at 3.05 and 4 at 3.12 Å) and 1 In at 3.18 Å", "Rh1": "8 Mg at 2.68 Å and 6 Rh (2 at 3.05 and 4 at 3.12 Å)", "Rh2": "8 Mg at 2.68 Å and 6 Rh (1 at 3.05, 1 at 3.09 and 4 at 3.12 Å)", "Rh3": "4 Mg at 2.71 Å, 4 In at 2.73 Å and 6 Rh (1 at 3.09, 4 at 3.12 and 1 at 3.22 Å)", "In": "8 Rh at 2.73 Å, 4 In at 3.12 Å and 2 Mg at 3.18 Å"}, "lowest_mixture_of_other_formulas": [{"formula": "Mg5Rh6In", "space_group": "Immm", "share_of_atoms": 0.9, "formation_energy_eV_per_atom": -0.512, "structure_is_from": "Alexandria"}, {"formula": "MgRh2In", "space_group": "Fm-3m", "share_of_atoms": 0.1, "formation_energy_eV_per_atom": -0.602, "structure_is_from": "the Materials Project"}], "energy_above_that_mixture_meV_per_atom": 19}, "structure": {"cell": {"a": 3.121, "c": 15.514}, "sites": [["Mg", "2g", 0, 0, 0.0985], ["Mg", "2g", 0, 0, 0.2951], ["Rh", "1c", 0.5, 0.5, 0], ["Rh", "2h", 0.5, 0.5, 0.1968], ["Rh", "2h", 0.5, 0.5, 0.3962], ["In", "1b", 0, 0, 0.5]], "relaxed_in": "r²SCAN", "before_relaxation": {"source": "a calculated one, made by putting other elements into a structure from the Materials Project or the Crystallography Open Database and relaxing it with the learned potential PET-OMat", "space_group": "P4/mmm", "cell": {"a": 3.158, "c": 15.641}, "sites": [["Mg", "2g", 0, 0, 0.0986], ["Mg", "2g", 0, 0, 0.295], ["Rh", "1c", 0.5, 0.5, 0], ["Rh", "2h", 0.5, 0.5, 0.1971], ["Rh", "2h", 0.5, 0.5, 0.3965], ["In", "1b", 0, 0, 0.5]]}}, "notes_on_the_results": {"notes": ["The relaxed crystal is itself among the listed phases, one from Alexandria.", "No lower state came from starting with parallel spins."]}, "run_times": {"relaxation_and_ground_state": ["The learned potential PET-MAD, first guess at the structure, which DFT may not use (10 atoms): 13 s on 4 vCPUs (Intel Xeon).", "r²SCAN single point, 5 runs (10 atoms): from 12 s (64 k-points, spin-polarised) to 20 s (576 k-points) on 4 vCPUs (AMD EPYC), summing to 82 s.", "r²SCAN relaxation, 2 runs (10 atoms): 8 s (288 k-points, 5 steps) and 12 s (576 k-points, 4 steps) on 16 vCPUs (AMD EPYC).", "r²SCAN single point with band energies (10 atoms, 324 k-points, bands at 162 k-points): 8 s on 16 vCPUs (AMD EPYC).", "Together these used 14 vCPU-minutes."]}}